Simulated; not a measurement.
{"what": "The least recoil energy that knocks Si₂HCl₃ off a surface, as in sputtering and in the ion step of plasma atomic layer etching", "surface": "bare Si(100), with buckled dimers (p(2×2)), then modified (added HCl: 8 in the cell, or 6.8 per nm²)", "kick": "It's given to the group Si₂HCl₃, led by its Si, along the outward normal. All its atoms get the same velocity, whereas a real collision usually hits one. Of a recoil of the Si alone, only 17% would be the motion of the group as a whole, so its threshold could be quite different.", "series": "Other records change the material, its ending, the modifier, its coverage, the kicked atoms or the angle.", "method": "Born–Oppenheimer molecular dynamics in plane-wave PAW DFT, with r²SCAN in VASP, a cutoff of 400 eV and no dipole correction. It has a shifted 2×2 mesh, Gaussian smearing of 0.08 eV, whose free energy it follows, and the PAW files Cl, H and Si.", "search": "The kicked atoms are given one common velocity, and the rest start still, at 0 K. Velocity Verlet moves them on VASP's forces, with no thermostat and a time step that keeps each move under about 0.1 Å. As bonds stretch, the electrons are solved again from spin-polarised starts, and a lower state is taken. A trial near the threshold then goes back to about where that state became the lower. The energy that it still gains is added to the outward motion of the kicked atoms and their ligands. A trial ends once the leading atom has turned back, or has come clear, with whatever it carries, by 2.5 Å more than the covalent radii's sum and at least 4 Å, or by 0.8 Å less once it's over the whole slab and pulled by under 0.2 eV/Å. One that does neither in 1.6 ps or 700 steps, or that nears the slab's next image, counts as not leaving. One that is clear counts as leaving if it has energy to spare. That is its kinetic energy along the normal, less the binding that remains and the numerical drift of the total energy, of which a hot molecule, or one with atoms that weren't kicked, is charged only its rise's share. The binding comes from the slab and the fragment calculated apart, each neutral and as it stands. Kicks are tried until one that takes it off and one that doesn't lie within 6%. That assumes that a stronger kick never does less, which can fail where the atom runs into others or can take them with it. Where that seemed likely, a weaker kick was tried too.", "limits": "This is one site and one direction, and counts only the first flight. What leaves is taken to be neutral, and the electrons stay in their lowest state that was found. Their total spin is free to change, which a real flight may be too quick for, and would then cost more. There are no vibrations, which would spread the threshold, and no spin–orbit coupling, which would lower it for a heavy open-shell atom. It isn't the ion energy at which sputtering begins, since an ion passes on only part of its energy, and that has to be turned outwards.", "check_against_measurements": "Three thresholds in r²SCAN were checked against electron-beam damage. A threshold's largest part is the energy to free an atom, which was checked by 24 elements' cohesive energies, without zero-point or spin–orbit terms. In r²SCAN those are a mean of 0.36 eV (6%) off, and the differences between elements 0.51 eV (25%), of which 94% have the right sign. The three thresholds meet the marks that were set beforehand, but those differences miss theirs, of 20%, so a comparison between elemental solids is rough. Si's own cohesive energy is 4.67 eV, 0.2% over its sublimation enthalpy at 298 K (CODATA, 1989). Its bonds to other elements weren't checked.", "slab": "Cl₈H₂₄Si₅₆, over 118 Å². The slab was cut from the bulk crystal, with 7 atomic layers and an H-capped back. The lowest 2 layers and their H are held. Of the surface before its modification: The p(2×2) buckling stands in for the real face's closely related c(4×2). The modified layer is the lowest, in r²SCAN+rVV10 in our DFT code, of those that learned potentials proposed after 17,415 trial structures. A plasma leaves a layer that is less ordered, and often thicker. Its lattice is r²SCAN+rVV10's, from our DFT code. Its free atoms were relaxed in r²SCAN in VASP, to a largest force of 0.03 eV/Å.", "threshold_in_r²SCAN": {"eV": 22.6, "between_eV": [21.98, 23.22], "found": "as the middle of those two kicks, to within 2.7%", "the_Si_leaves_just_above_it_as": "Si₂HCl₃", "ratio_to_the_frozen_removal_energy": 4.53}, "doubts": ["Some of these results are doubtful; see the notes after them."], "the_kicked_atoms": {"about": "In r²SCAN, before the kick. Bonds are judged by distance, up to 1.25 times the covalent radii's sum, but none is counted between a compound's cations, and only one for an H on a non-metal. Bader's charges scatter by about 0.1 e between like atoms, and divide a bond between the host's own atoms unreliably.", "kicked_mass_Da": 163.5, "depth_of_the_Si_under_the_highest_atom_Å": 3.16, "bonds_to_the_rest_Å": {"Si–Si": [2.36, 2.36]}, "bonds_within_the_group_Å": {"Si–H": [1.5], "Si–Si": [2.34], "Si–Cl": [2.04, 2.04, 2.04]}, "Bader_charges_e": {"the_kicked_Si": 0.79, "the_whole_group": -0.1, "mean_of_the_atoms_that_hold_it": {"Si": 0.04}}, "the_slab's_gap_on_these_k_points_eV": 1.85}, "frozen_removal_energy": {"about": "The energy to take the kicked atoms far away with every atom frozen, theirs and the slab's, as single points on the r²SCAN structure. The slab and the free atoms are each neutral, and each the lowest that a few starting spins led to. The other methods start from r²SCAN's electronic states, and only rVV10 has long-range dispersion. Nothing relaxes, so it's more than a desorption energy.", "eV": {"r²SCAN": 4.99, "r²SCAN+rVV10": 5.49, "PBEsol": 4.88, "RPBE": 3.99, "HSE06": 4.82}, "the_methods": "agree that it costs energy", "spread_eV": 1.49, "spread_%_of_r²SCAN's": 29.9, "moments_in_r²SCAN_μB": {"free Si₂HCl₃": 0, "the slab that is left": 0.0}}, "trials_in_r²SCAN": [{"kick_eV": 7.287, "outcome": "the Si turned back", "kicked_atoms_that_tore_off_the_Si": ["SiCl₃"], "others_that_flew_clear_and_were_taken_out": ["SiCl₃, with 2.43 eV along the normal"], "after_fs": 120, "steps_calculated": 57, "drift_of_the_total_energy_%_of_the_kick": -0.4}, {"kick_eV": 9.109, "outcome": "the Si turned back", "kicked_atoms_that_tore_off_the_Si": ["SiCl₃"], "others_that_flew_clear_and_were_taken_out": ["SiCl₃, with 3.86 eV along the normal"], "after_fs": 106, "steps_calculated": 51, "drift_of_the_total_energy_%_of_the_kick": -0.3}, {"kick_eV": 11.39, "outcome": "the Si turned back", "kicked_atoms_that_tore_off_the_Si": ["SiCl₃"], "others_that_flew_clear_and_were_taken_out": ["SiCl₃, with 5.59 eV along the normal"], "after_fs": 98, "steps_calculated": 47, "drift_of_the_total_energy_%_of_the_kick": -0.2}, {"kick_eV": 17.65, "outcome": "the Si turned back", "kicked_atoms_that_tore_off_the_Si": ["SiCl₃"], "others_that_flew_clear_and_were_taken_out": ["SiCl₃, with 10.54 eV along the normal"], "after_fs": 88, "steps_calculated": 49, "drift_of_the_total_energy_%_of_the_kick": -0.1}, {"kick_eV": 21.98, "outcome": "the Si turned back", "kicked_atoms_that_tore_off_the_Si": ["SiCl₃"], "others_that_flew_clear_and_were_taken_out": ["SiCl₃, with 13.4 eV along the normal"], "after_fs": 171, "steps_calculated": 91, "highest_rise_of_the_group's_centre_Å": 3.83, "gained_by_changes_of_spin_state_eV": 0.07, "drift_of_the_total_energy_%_of_the_kick": -0.2}, {"kick_eV": 23.22, "outcome": "Si₂HCl₃ leaves", "after_fs": 103, "steps_calculated": 65, "highest_rise_of_the_group's_centre_Å": 4.63, "kinetic_energy_along_the_normal_eV": 15.47, "binding_that_remains_eV": 0.05, "spare_eV": 15.46, "gained_by_changes_of_spin_state_eV": 0.02, "drift_of_the_total_energy_%_of_the_kick": -0.2}, {"kick_eV": 24.52, "outcome": "Si₂HCl₃ leaves", "after_fs": 96, "steps_calculated": 61, "highest_rise_of_the_group's_centre_Å": 4.57, "kinetic_energy_along_the_normal_eV": 17.11, "binding_that_remains_eV": 0.05, "spare_eV": 17.1, "gained_by_changes_of_spin_state_eV": 0.01, "drift_of_the_total_energy_%_of_the_kick": -0.2}, {"kick_eV": 27.36, "outcome": "Si₂HCl₃ leaves", "after_fs": 87, "steps_calculated": 55, "drift_of_the_total_energy_%_of_the_kick": -0.2}], "the_slowest_flight_that_left": {"about": "In r²SCAN, after the kick of 23.22 eV. The rise, the kinetic energy and the pull are along the normal, for the centre of mass of the kicked atoms with any ligands that hung on them, less any that have broken away. Their moment is that within the PAW spheres, which hold only part of it. Rows are left out where a bonded atom had swung too far from the leading one to be counted.", "columns": ["fs", "rise_Å", "kinetic_energy_eV", "the_cell's_potential_energy_eV", "pull_back_eV_per_Å", "moment_μB"], "rows": [[9.87, 0.51, 22.37, 0.79, 2.89, 0.0], [20.24, 1.04, 20.62, 2.19, 3.59, 0.0], [30.69, 1.54, 18.83, 3.5, 3.46, 0.0], [41.23, 2.03, 17.32, 4.69, 2.45, 0.0], [51.91, 2.5, 16.39, 5.64, 1.49, 0.0], [64.59, 3.05, 15.81, 6.39, 0.65, 0.0], [75.73, 3.53, 15.6, 6.77, 0.22, 0.0], [87.21, 4.02, 15.53, 7.06, 0.11, 0.0]], "hardest_pull_eV_per_Å": 3.59, "at_a_rise_of_Å": 1.21, "as_Si₂HCl₃_comes_clear": {"angle_from_the_normal_deg": 1, "kinetic_energy_of_its_sideways_motion_eV": 0.0, "kinetic_energy_of_its_rotation_and_vibration_eV": 0.26, "kinetic_energy_of_the_slab_eV": 0.39, "largest_move_of_an_atom_of_the_slab_Å": 0.44}}, "tests_of_the_method": {"The frozen removal energy in r²SCAN on a Γ-centred 3×3 mesh": {"eV": 4.99, "difference_eV": 0.0, "difference_%": -0.1}}, "structure": {"about": "In Å, with atoms counted from 0.", "cell": [[10.872, 0.0, 0.0], [0.0, 10.872, 0.0], [0.0, 0.0, 26.2]], "symbols": ["Si", "Si", "Si", "Si", "Si", "Si", "Si", "Si", "Si", "Si", "Si", "Si", "Si", "Si", "Si", "Si", "H", "H", "H", "H", "H", "H", "H", "H", "H", "H", "H", "H", "H", "H", "H", "H", "Si", "Si", "Si", "Si", "Si", "Si", "Si", "Si", "Si", "Si", "Si", "Si", "Si", "Si", "Si", "Si", "Si", "Si", "Si", "Si", "H", "Cl", "H", "Cl", "H", "Cl", "H", "Cl", "Si", "Si", "Si", "Si", "Si", "Si", "Si", "Si", "Si", "Si", "Si", "Si", "Si", "Si", "Si", "Si", "Si", "Si", "Si", "Si", "H", "Cl", "H", "Cl", "H", "Cl", "H", "Cl"], "positions": [[5.436, 5.436, 2.928], [8.154, 8.154, 2.928], [5.436, 0.0, 2.928], [8.154, 2.718, 2.928], [0.0, 5.436, 2.928], [2.718, 8.154, 2.928], [0.0, 0.0, 2.928], [2.718, 2.718, 2.928], [9.513, 6.795, 4.287], [1.359, 9.513, 4.287], [9.513, 1.359, 4.287], [1.359, 4.077, 4.287], [4.077, 6.795, 4.287], [6.795, 9.513, 4.287], [4.077, 1.359, 4.287], [6.795, 4.077, 4.287], [4.622, 4.638, 2.007], [6.25, 6.233, 2.007], [7.356, 7.339, 2.007], [8.951, 8.968, 2.007], [4.644, 10.056, 2.0], [6.227, 0.815, 2.0], [7.338, 1.927, 2.0], [8.969, 3.509, 2.0], [0.791, 6.251, 2.0], [10.08, 4.62, 2.0], [3.533, 8.945, 2.0], [1.903, 7.362, 2.0], [0.814, 0.798, 2.007], [10.057, 10.074, 2.007], [1.92, 1.904, 2.007], [3.515, 3.532, 2.007], [8.175, 5.414, 5.642], [0.004, 8.15, 5.638], [8.159, -0.004, 5.649], [10.842, 2.748, 5.642], [1.359, 6.799, 7.004], [4.072, 9.516, 7.085], [1.355, 1.363, 6.909], [4.087, 4.068, 6.999], [0.023, 5.484, 8.422], [2.674, 8.131, 8.43], [0.041, 0.036, 8.292], [2.681, 2.68, 8.289], [4.06, 6.698, 9.695], [6.875, 9.524, 9.689], [4.034, 1.416, 9.732], [6.732, 4.116, 9.738], [3.22, 4.919, 10.931], [7.634, 5.996, 13.187], [2.856, -0.141, 11.053], [4.932, 3.211, 10.959], [4.845, 7.479, 10.672], [9.303, 6.571, 14.215], [3.874, -1.161, 11.451], [6.303, 7.538, 13.23], [6.066, 8.724, 10.627], [6.808, 4.428, 14.199], [5.298, 2.832, 12.341], [2.671, 5.517, 12.836], [13.611, -0.022, 5.642], [5.44, 2.715, 5.638], [13.594, -5.44, 5.649], [16.278, -2.688, 5.642], [6.795, 1.363, 7.004], [9.508, 4.081, 7.085], [6.791, -4.073, 6.909], [9.523, -1.368, 6.999], [5.458, 0.048, 8.422], [8.109, 2.695, 8.429], [5.476, -5.399, 8.292], [8.117, -2.756, 8.29], [9.496, 1.263, 9.694], [12.311, 4.087, 9.689], [9.47, -4.019, 9.733], [12.168, -1.32, 9.739], [8.655, -0.516, 10.931], [13.066, 0.56, 13.187], [8.293, -5.578, 11.053], [10.367, -2.224, 10.96], [10.28, 2.045, 10.671], [14.73, 1.148, 14.214], [9.31, -6.599, 11.449], [11.724, 2.092, 13.231], [11.503, 3.288, 10.628], [12.253, -1.015, 14.2], [10.732, -2.603, 12.343], [8.106, 0.084, 12.834]], "held_atoms": [0, 1, 2, 3, 4, 5, 6, 7, 8, 9, 10, 11, 12, 13, 14, 15, 16, 17, 18, 19, 20, 21, 22, 23, 24, 25, 26, 27, 28, 29, 30, 31], "kicked_atoms": [50, 54, 77, 81, 83, 85], "direction_of_the_kick": [0, 0, 1], "moves_of_over_0.2_Å_by_the_end_of_the_trial_at_23.22_eV": {"Si 41": [-0.01, 0.12, 0.2], "Si 42": [0.14, -0.05, 0.2], "Si 43": [0.04, -0.14, 0.2], "Si 46": [-0.23, -0.26, 0.26], "Si 50": [-0.42, 0.42, 3.62], "H 54": [-0.36, 0.38, 3.27], "H 58": [-0.08, 0.11, 0.18], "Si 68": [-0.12, 0.01, 0.2], "Si 75": [0.26, 0.24, 0.26], "Si 77": [0.06, -0.07, 4.74], "Cl 81": [-0.03, -0.09, 4.94], "Cl 83": [0.08, -0.09, 5.09], "Cl 85": [0.1, 0.01, 4.94], "H 86": [-0.12, 0.1, 0.19]}}, "notes_on_the_results": {"doubts": ["A kick of 7.287 eV already tears SiCl₃ off the Si, which stays. So the kick that the Si needs doesn't show how strongly it's held."]}, "run_times": ["r²SCAN relaxation in VASP (88 atoms): 263 s on 32 vCPUs (Intel Xeon).", "single point in VASP (r²SCAN), 7 runs (82 to 88 atoms): 105 to 875 s each on 32 vCPUs (AMD EPYC, Intel Xeon).", "single points of a free atom or molecule in VASP, in several spin states (r²SCAN), 4 runs (6 atoms): 54 to 110 s each on 16 vCPUs (AMD EPYC).", "a leg of a r²SCAN trajectory in VASP, 15 runs (88 atoms): 342 to 6,229 s each on 32 vCPUs (AMD EPYC, Intel Xeon).", "single points in VASP (r²SCAN, r²SCAN+rVV10, PBEsol, RPBE), 2 runs (82 to 88 atoms): 157 to 461 s each on 32 vCPUs (AMD EPYC).", "single points of a free atom or molecule in VASP, in several spin states (r²SCAN, r²SCAN+rVV10, PBEsol, RPBE) (6 atoms): 93 s on 16 vCPUs (Intel Xeon).", "r²SCAN single point in VASP, with Bader's charges by critic2 (88 atoms): 147 s on 32 vCPUs (AMD EPYC).", "single points in VASP (r²SCAN, HSE06), 2 runs (82 to 88 atoms): 1,016 to 1,266 s each on 32 vCPUs (AMD EPYC, Intel Xeon).", "single points of a free atom or molecule in VASP, in several spin states (r²SCAN, HSE06) (6 atoms): 127 s on 16 vCPUs (AMD EPYC)."]}